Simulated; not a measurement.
{"material": "amorphous SiO₂/largely crystalline HfO₂ with an oxide layer of 75% Ba and 25% Ti", "family": "dipole layers between amorphous silica and largely crystalline hafnia", "design": {"dopant": "Ba", "codopant": "Ti", "share": 25}, "added_cations_1e14_per_cm2": {"Ba": 5.44, "Ti": 1.81}, "method": "Learned potentials made this structure. NEP89 quenched the two films, and PET-MAD relaxed them, and then, with every mass set to 25 u, melted the middle of the stack at 5000 K, held it at 3200 K for 4.5 ps, cooled it to 1400 K in 9 ps and then to 100 K, and relaxed it. r²SCAN at 500 eV (PAW, Γ point, dipole correction) then relaxed it for up to 12 steps, towards 0.12 eV/Å. Atoms tagged 0 stayed where the potentials put them, and those tagged 2 moved as one body. The undoped stacks' and crystalline oxides' values were calculated beforehand in the DFT code, with the same PAW files. A threshold shift is the vacuum step of a blank, which is the same stack with a layer of HfO₂, less this stack's.", "check_against_measurements": "This method missed its check: for six elements, differences between mean shifts were 0.32 V off, where 0.25 was allowed and predicting no change gives 0.44. That supports a large change's direction, and not its size. The other quantities are unchecked. No measured shift was compared for Ba. Measured with Ti alone, in other stacks: about +0.25 V for 1 nm of its oxide (Maeng et al., Applied Physics Letters 96, 082905, 2010).", "limits": "There is no silicon channel, gate metal or fixed charge, and the layer was put at the interface by hand. The potentials have no explicit long-range electrostatics. PET-MAD's energies favour large dipoles more than r²SCAN's do, so it probably exaggerates differences between layers. The slab's free faces can set its gap. The melt's height is fixed by an assumed volume for each oxide, which the added thickness mostly repeats.", "note": "This is one small glass. Its step scatters from glass to glass by 0.6 to 1.2 V, depending on the layer, so only the mean of many is a prediction. A state's shares are as the DFT code divides it among the atoms, and another division would give other shares.", "zero_of_the_shifts": "The blank only adds HfO₂ to HfO₂, which should shift nothing, yet its vacuum step lies 0.26 ± 0.05 V from that of the stack with no layer, for an unknown cause. So the zero of these shifts is unsure by about that much, and those from the blank were mostly more negative than the measured ones.", "threshold_shift_of_all_cells_V": {"mean": -1.033, "standard_error": 0.081, "cells": 127, "mean_from_the_stack_with_no_layer": -0.768}, "r2SCAN": {"vacuum_step_hafnia_less_silica_eV": -2.011, "slab_gap_eV": 3.691, "highest_filled_state_shares": {"Si": 0.04, "O": 0.93, "Hf": 0.0, "Ba": 0.02, "Ti": 0.0}, "lowest_empty_state_shares": {"Si": 0.0, "O": 0.26, "Hf": 0.06, "Ba": 0.03, "Ti": 0.65}, "threshold_shift_V": -0.391, "largest_force_left_eV_per_angstrom": 0.506, "dopants": {"Ba": {"effective_coordination_number": 5.19, "oxygen_bond_angstrom": 2.682, "share_of_its_oxygens_on_Si": 0.57, "share_of_its_oxygens_on_Hf": 0.48}, "Ti": {"effective_coordination_number": 3.82, "oxygen_bond_angstrom": 1.842, "share_of_its_oxygens_on_Si": 0.38, "share_of_its_oxygens_on_Hf": 0.38}}, "Si_O_Si_bridges": 41, "oxygens_on_one_Si": 14, "O_O_bonds": 0}, "structure_from_the_learned_potentials": {"cell_angstrom": [10.5, 10.5, 30.0], "elements": "Si O O O O O Si Si Si O O Si O O O O Si O Si O O Si Si O O O Si O O Si O O Si Si O Si O Si O O Si Si Si O O O O O Si O O O O O O O O O Si O O O Si O Si O Si O O O Si O Hf Hf Hf O O O O O O O O O O O O Hf Hf Hf O O Hf Hf Hf O Hf Hf O Hf Hf O O O O O Hf O O O Hf Hf O Hf O O O Hf O Hf O O O O O O O O Hf O O O O O O Hf Hf Hf O Hf O O O O Ba O Ba Ti O O O Ba O O Ba Ba Ba O O Ti O O", "tags": "111000101110100101011000000101000111100011001001010100101011011010010101222211222112211111121122212121211122111121112212211112222212212122211122111111111111111111", "positions_angstrom": [[8.046, 5.753, 11.588], [8.792, 5.273, 10.151], [4.064, 0.308, 9.913], [1.648, 9.165, 5.844], [3.771, 7.743, 5.466], [7.476, 1.032, 6.107], [7.978, 1.653, 17.143], [8.667, 5.42, 8.52], [2.934, 0.706, 15.39], [8.06, 2.372, 18.674], [3.963, 1.146, 12.353], [5.131, 8.196, 6.253], [10.416, 9.031, 12.192], [7.151, 5.95, 8.4], [3.136, 3.356, 7.409], [4.589, 6.96, 12.791], [9.757, 3.975, 6.497], [0.236, 4.366, 14.582], [4.71, 3.02, 7.381], [2.934, 3.608, 12.009], [2.449, 6.246, 11.534], [0.182, 9.459, 6.46], [2.316, 7.725, 6.162], [6.136, 0.165, 8.129], [9.752, 8.157, 6.122], [8.655, 4.036, 7.686], [6.038, 0.501, 6.569], [1.734, 0.322, 11.278], [9.465, 2.635, 5.692], [2.007, 4.699, 11.242], [4.958, 1.707, 6.443], [1.26, 6.576, 5.743], [10.224, 6.617, 6.307], [3.329, 0.047, 11.354], [1.895, 4.301, 9.645], [3.711, 2.59, 13.024], [8.744, 8.7, 14.274], [5.891, 5.716, 7.411], [1.317, 1.88, 8.71], [0.708, 3.971, 7.214], [5.463, 1.087, 9.409], [3.558, 7.46, 11.664], [0.189, 0.71, 8.869], [9.818, 6.382, 7.879], [9.972, 1.17, 12.554], [0.458, 9.828, 8.036], [9.933, 0.17, 5.744], [5.086, 3.366, 13.386], [9.016, 1.282, 6.46], [1.559, 10.435, 15.08], [6.062, 6.858, 6.237], [9.998, 0.322, 10.244], [9.345, 1.273, 8.081], [4.539, 5.926, 8.302], [3.922, 7.647, 10.113], [2.402, 7.455, 7.772], [8.381, 7.312, 11.922], [9.585, 5.311, 5.569], [0.19, 0.046, 11.707], [10.414, 6.771, 13.509], [4.741, 8.423, 7.824], [3.364, 9.051, 12.037], [10.299, 5.147, 13.28], [5.104, 2.772, 8.925], [9.427, 8.008, 13.011], [5.697, 9.625, 5.746], [1.774, 3.389, 8.28], [0.561, 4.602, 11.929], [5.662, 4.224, 6.811], [4.071, 5.136, 15.231], [3.788, 7.325, 8.579], [6.495, 1.18, 10.584], [4.397, 4.549, 24.094], [7.897, 9.801, 24.113], [6.147, 1.884, 22.998], [7.897, 0.769, 22.72], [2.534, 6.802, 17.018], [7.923, 2.646, 15.917], [6.149, 8.507, 24.482], [4.398, 3.296, 22.51], [7.901, 8.55, 22.527], [7.922, 10.411, 19.198], [3.923, 4.836, 18.1], [6.145, 5.696, 24.527], [6.144, 0.45, 24.534], [2.657, 9.96, 20.582], [0.771, 4.994, 18.786], [2.493, 6.28, 19.088], [4.353, 8.775, 20.411], [6.36, 6.386, 18.993], [6.277, 7.401, 20.814], [4.397, 0.768, 22.712], [9.633, 6.174, 19.365], [0.899, 3.557, 20.383], [4.397, 9.803, 24.109], [0.897, 0.77, 22.713], [0.897, 4.55, 24.1], [7.874, 3.589, 20.326], [4.4, 8.548, 22.526], [6.032, 0.78, 19.225], [7.896, 4.548, 24.098], [2.777, 1.374, 16.914], [2.647, 0.453, 24.53], [6.232, 2.183, 20.811], [6.059, 9.877, 20.719], [6.004, 4.692, 20.217], [2.649, 7.138, 23.007], [9.644, 3.257, 24.473], [9.628, 2.18, 20.809], [0.919, 2.265, 18.844], [4.353, 3.539, 20.372], [0.947, 8.858, 20.421], [9.65, 8.509, 24.483], [7.922, 8.875, 20.48], [9.769, 9.934, 20.709], [0.734, 7.511, 18.886], [7.898, 6.024, 22.714], [9.646, 1.887, 23.002], [9.63, 4.681, 20.732], [9.649, 7.14, 23.008], [2.649, 5.697, 24.528], [0.948, 10.194, 18.737], [6.558, 0.855, 17.228], [9.633, 7.414, 20.934], [2.63, 2.154, 20.79], [2.648, 3.257, 24.465], [0.893, 3.296, 22.516], [9.648, 0.452, 24.534], [2.647, 1.886, 22.996], [7.897, 3.297, 22.513], [4.383, 10.14, 18.814], [9.647, 5.697, 24.528], [0.899, 6.021, 22.714], [2.538, 7.418, 20.848], [0.898, 8.547, 22.526], [9.785, 0.853, 19.208], [0.897, 9.804, 24.109], [6.148, 7.139, 23.006], [6.146, 3.255, 24.467], [2.681, 0.92, 18.992], [7.998, 5.07, 18.82], [4.36, 0.044, 15.173], [4.399, 6.022, 22.709], [2.647, 8.509, 24.48], [10.142, 1.838, 14.803], [9.352, 0.762, 17.137], [8.367, 2.507, 10.91], [5.461, 5.322, 13.263], [8.777, 4.824, 12.737], [6.52, 5.275, 11.621], [8.062, 7.591, 18.874], [6.12, 8.605, 14.802], [5.883, 6.756, 17.032], [6.586, 5.91, 14.32], [1.761, 3.924, 16.517], [5.338, 2.791, 15.947], [0.403, 8.626, 16.259], [4.365, 7.232, 19.103], [2.681, 4.703, 20.46], [4.199, 6.058, 16.726], [4.454, 2.209, 18.9], [2.899, 2.213, 14.444]]}, "structure_after_r2SCAN": {"cell_angstrom": [10.5, 10.5, 30.0], "elements": "Si O O O O O Si Si Si O O Si O O O O Si O Si O O Si Si O O O Si O O Si O O Si Si O Si O Si O O Si Si Si O O O O O Si O O O O O O O O O Si O O O Si O Si O Si O O O Si O Hf Hf Hf O O O O O O O O O O O O Hf Hf Hf O O Hf Hf Hf O Hf Hf O Hf Hf O O O O O Hf O O O Hf Hf O Hf O O O Hf O Hf O O O O O O O O Hf O O O O O O Hf Hf Hf O Hf O O O O Ba O Ba Ti O O O Ba O O Ba Ba Ba O O Ti O O", "tags": "111000101110100101011000000101000111100011001001010100101011011010010101222211222112211111121122212121211122111121112212211112222212212122211122111111111111111111", "positions_angstrom": [[8.402, 5.868, 11.635], [8.948, 5.313, 10.147], [4.031, 0.363, 9.903], [1.648, 9.165, 5.844], [3.771, 7.743, 5.466], [7.476, 1.032, 6.107], [9.005, 1.827, 16.884], [8.667, 5.42, 8.52], [3.813, 0.946, 15.263], [9.053, 2.586, 18.41], [4.267, 1.198, 12.298], [5.131, 8.196, 6.253], [10.854, 9.041, 12.069], [7.151, 5.95, 8.4], [3.136, 3.356, 7.409], [4.612, 6.952, 12.697], [9.757, 3.975, 6.497], [0.69, 4.526, 14.683], [4.71, 3.02, 7.381], [3.428, 3.756, 11.92], [2.478, 6.261, 11.436], [0.182, 9.459, 6.46], [2.316, 7.725, 6.162], [6.136, 0.165, 8.129], [9.752, 8.157, 6.122], [8.655, 4.036, 7.686], [6.038, 0.501, 6.569], [1.847, 0.668, 11.598], [9.465, 2.635, 5.692], [2.256, 4.656, 11.22], [4.958, 1.707, 6.443], [1.26, 6.576, 5.743], [10.224, 6.617, 6.307], [3.403, 0.148, 11.403], [1.987, 4.263, 9.654], [4.276, 2.713, 12.866], [9.549, 8.681, 14.366], [5.891, 5.716, 7.411], [1.317, 1.88, 8.71], [0.708, 3.971, 7.214], [5.463, 1.092, 9.39], [3.561, 7.509, 11.621], [0.189, 0.71, 8.869], [9.818, 6.382, 7.879], [9.887, 0.97, 12.714], [0.458, 9.828, 8.036], [9.933, 0.17, 5.744], [5.709, 3.423, 13.116], [9.016, 1.282, 6.46], [2.54, 10.524, 14.982], [6.062, 6.858, 6.237], [10.14, 0.405, 10.315], [9.345, 1.273, 8.081], [4.539, 5.926, 8.302], [3.976, 7.701, 10.09], [2.402, 7.455, 7.772], [8.811, 7.403, 11.988], [9.585, 5.311, 5.569], [0.316, 0.116, 11.758], [10.993, 6.754, 13.319], [4.741, 8.423, 7.824], [3.322, 9.105, 11.98], [10.712, 5.15, 13.31], [5.104, 2.772, 8.925], [9.991, 8.006, 12.981], [5.697, 9.625, 5.746], [1.774, 3.389, 8.28], [0.927, 4.313, 12.078], [5.662, 4.224, 6.811], [4.773, 5.053, 15.066], [3.788, 7.325, 8.579], [6.503, 1.166, 10.558], [5.452, 4.805, 23.895], [8.952, 10.057, 23.913], [7.201, 2.14, 22.798], [8.952, 1.025, 22.52], [3.664, 7.026, 16.823], [8.891, 2.746, 15.608], [7.203, 8.763, 24.282], [5.453, 3.552, 22.31], [8.955, 8.806, 22.328], [8.979, 10.628, 18.992], [4.935, 5.04, 17.924], [7.199, 5.952, 24.327], [7.198, 0.706, 24.334], [3.698, 10.204, 20.394], [1.831, 5.232, 18.616], [3.574, 6.516, 18.891], [5.401, 9.023, 20.221], [7.409, 6.597, 18.821], [7.349, 7.642, 20.63], [5.452, 1.024, 22.513], [10.685, 6.4, 19.179], [1.956, 3.811, 20.198], [5.451, 10.059, 23.91], [1.951, 1.026, 22.514], [1.951, 4.806, 23.9], [8.932, 3.803, 20.11], [5.454, 8.804, 22.326], [7.089, 1.01, 19.016], [8.95, 4.804, 23.898], [3.706, 1.594, 16.783], [3.702, 0.709, 24.331], [7.294, 2.421, 20.603], [7.112, 10.122, 20.513], [7.05, 4.918, 20.016], [3.703, 7.394, 22.807], [10.698, 3.513, 24.273], [10.637, 2.429, 20.592], [1.951, 2.5, 18.687], [5.4, 3.766, 20.161], [1.99, 9.094, 20.219], [10.705, 8.765, 24.283], [8.976, 9.107, 20.279], [10.819, 10.187, 20.516], [1.795, 7.736, 18.678], [8.952, 6.28, 22.515], [10.701, 2.143, 22.802], [10.683, 4.925, 20.55], [10.703, 7.396, 22.808], [3.703, 5.953, 24.328], [1.982, 10.42, 18.543], [7.612, 0.966, 17.002], [10.687, 7.665, 20.729], [3.692, 2.403, 20.598], [3.703, 3.513, 24.266], [1.947, 3.552, 22.316], [10.703, 0.708, 24.335], [3.702, 2.142, 22.796], [8.951, 3.553, 22.313], [5.427, 10.363, 18.609], [10.701, 5.953, 24.328], [1.953, 6.277, 22.514], [3.578, 7.664, 20.648], [1.952, 8.803, 22.326], [10.824, 1.087, 19.003], [1.952, 10.06, 23.909], [7.202, 7.395, 22.806], [7.2, 3.511, 24.267], [3.72, 1.15, 18.822], [9.063, 5.286, 18.639], [5.32, 0.492, 14.996], [5.453, 6.278, 22.509], [3.702, 8.765, 24.28], [11.181, 1.925, 14.455], [10.413, 0.984, 16.908], [8.159, 2.547, 11.396], [5.756, 5.589, 13.275], [9.148, 4.95, 12.802], [6.863, 5.443, 11.704], [9.108, 7.82, 18.662], [7.107, 9.01, 15.101], [6.871, 6.863, 16.896], [6.846, 6.482, 14.226], [2.574, 4.116, 16.345], [6.283, 2.842, 15.68], [1.271, 8.843, 16.183], [5.434, 7.463, 18.963], [3.745, 4.947, 20.273], [5.208, 6.133, 16.465], [5.508, 2.427, 18.688], [3.552, 2.434, 14.362]]}, "run_times": ["melt and quench of 2 cells with the learned potential PET-MAD, 64 runs (162 atoms): 2,388 to 5,431 s each on 4 vCPUs (AMD EPYC, Intel Xeon).", "r²SCAN relaxation, 127 runs (162 atoms): 102 to 823 s each on 16 vCPUs (AMD EPYC, Intel Xeon).", "HSE06 single point, 4 runs (162 atoms): 502 to 1,070 s each on 16 vCPUs (AMD EPYC, Intel Xeon)."]}